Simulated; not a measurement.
{"formula": "CsMnAs", "space_group": "P4/nmm", "property": "magnetic ground state among collinear orders", "method": {"name": "r²SCAN+rVV10", "program": "our DFT code", "known_error": "On insulators without a U in our tests, it told rightly whether a magnet has a net moment or is an antiferromagnet in 124 of 135, missed measured ordered moments by 0.4 μB on average, and gave an order to 9 of 22 that really have none. Its competing phases and elements may have used one too. Put on one zero, their energies agreed within 0.13 meV per atom in nine of ten, but about one magnetic run in fifty ended in another state."}, "notes": ["The moments are spins alone, and a site's is that within a sphere whose radius is about 0.4 of its atom's shortest bond.", "Without a U, the gap in r²SCAN+rVV10 of a compound with moments on an open d shell can be several times too narrow."], "caution": "Some of these results are doubtful; see the notes after them.", "structure": {"origin_choice": 2, "cell": {"a": 4.389, "c": 8.779}, "sites": [["Cs", "2c", 0.25, 0.25, 0.3537], ["Mn", "2a", 0.75, 0.25, 0], ["As", "2c", 0.25, 0.25, 0.8413]], "relaxed_in": "r²SCAN+rVV10", "starting_structure": "a calculated one from the Materials Project"}, "values": {"magnetic_order": "antiferromagnetic", "kind_of_order_is_decided_in_this_method": true, "net_moment_μB_per_formula_unit": 0.0, "site_moments_μB": {"Mn": [4.08, -4.08]}, "list_of_orders": [{"order": "the ground state's order (spins opposed in all of the Mn–Mn pairs at 3.10 Å and all at 8.78 Å)", "energy_meV_per_magnetic_atom": -386}, {"order": "spins opposed in all of the Mn–Mn pairs at 3.10 Å and none at 8.78 Å", "energy_meV_per_magnetic_atom": -385}, {"order": "spins opposed in half of the Mn–Mn pairs at 3.10 Å and all at 8.78 Å", "energy_meV_per_magnetic_atom": -290}, {"order": "spins opposed in half of the Mn–Mn pairs at 3.10 Å and none at 8.78 Å", "energy_meV_per_magnetic_atom": -245}, {"order": "parallel spins", "energy_meV_per_magnetic_atom": 0}]}, "ground_state": {"method": "r²SCAN+rVV10", "program": "our DFT code", "energy_above_hull_meV_per_atom": 0}, "repeats": [{"of": "relaxation and ground state", "report": ["VASP relaxed CsMnAs again in r²SCAN+rVV10, from our DFT code's structure but with its own starting spins, with VASP's own PAW files and energies of the elements. Our DFT code's values are in brackets.", "It has space group P4/nmm, with a = 4.397 Å (4.389 Å), c = 8.750 Å (8.779 Å), and no atom shifted by more than 0.004 Å within the cell.", "Formation energy: −0.675 eV per atom (−0.675).", "Volume: 28.20 Å³ per atom (28.19).", "Gap: 1.04 eV (1.02).", "Net moment: 0.00 μB per formula unit (0.00).", "Largest site moment: 4.09 μB (4.08).", "Magnetism: antiferromagnetic, with no net moment. Spins are opposed in all of the Mn–Mn pairs at 3.11 Å and in none at 4.40 Å. The moments within atomic spheres, whose radii are about 0.4 of each atom's shortest bond and so grow with it, are Mn ±4.09 μB.", "This is the lowest state found from eight collinear starts. On the structure relaxed from parallel spins, rougher runs with fewer k-points give the states these energies in meV per Mn, by the share of Mn–Mn pairs that are opposed: this order (all at 3.21 Å, none at 4.54 Å and all at 8.56 Å), −298; all at 3.21 Å, none at 4.54 Å and none at 8.56 Å, −297; half at 3.21 Å, all at 4.54 Å and all at 8.56 Å, −223; half at 3.21 Å, all at 4.54 Å and none at 8.56 Å, −222; parallel, 0. With each relaxed and with the full k-points, this state lies 337 meV per Mn below parallel spins. The list leaves out further states, from −190 up. In the list, the state at 0 is a metal."], "run_times": {"this_calculation": ["VASP, r²SCAN+rVV10 single point, 6 runs (6 atoms, spin-polarised, light settings): from 3.0 min (36 k-points) to 7.4 min (192 k-points) on 4 vCPUs (AMD EPYC), summing to 35 min.", "VASP, r²SCAN+rVV10 single point, 8 runs (spin-polarised): from 4.2 min (6 atoms, 294 k-points) to 17 min (12 atoms, 128 k-points, light settings) on 16 vCPUs, summing to 70 min.", "The learned potential PET-OMat, finite-difference Hessian to precondition DFT's relaxation, 2 runs: 12 s (6 atoms) and 14 s (12 atoms) on 4 vCPUs (AMD EPYC).", "VASP, r²SCAN+rVV10 relaxation, 2 runs (spin-polarised): 13 min (6 atoms, 128 k-points, 5 steps) and 24 min (12 atoms, 16 k-points, 7 steps) on 16 vCPUs.", "VASP, r²SCAN+rVV10 single point with band energies (12 atoms, 64 k-points, bands at 48 k-points, spin-polarised): 14 min on 16 vCPUs (AMD EPYC).", "Together these used 34 vCPU-hours."]}}], "notes_on_the_results": {"notes": ["By their coarse meshes of k-points, the list's energies can be several meV off.", "The crystal's relaxation moved far from the starting structure.", "Spins are opposed in all of the Mn–Mn pairs at 3.10 Å and in none at 4.39 Å.", "This is the lowest state found from 19 collinear starts. The list's distances and energies, per Mn, are from rougher runs with fewer k-points, on one structure close to the final one. With the two compared states relaxed and with the full k-points, this state lies 340 meV per Mn below parallel spins. The list leaves out further states, from −2.9 up. In the list, the state at 0 is a metal."]}}